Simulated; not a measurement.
{"formula": "Ba2AmB6O12", "space_group": "R-3", "property": "relaxed structure and formation energy", "method": {"name": "r²SCAN", "program": "dft", "known_error": "On compounds of Pa to Cm in our tests, with or without rVV10, it missed over 50 measured formation enthalpies by 0.07 to 0.08 eV per atom and 147 volumes by 2.2% on average."}, "notes": ["DFT took every step of the relaxation. No distortion of lower symmetry was looked for, except any that an order of spins or orbitals brings, so the crystal may be unstable against one.", "The values with spin–orbit coupling rest on a further run, with no atom moved and the spins started along c. All the others leave it out. With Pa to Cm we haven't tested the coupling's effect on the formation energy against measurement, and it can differ much between functionals and between programs.", "The hull is built from a list of measured and predicted phases of these elements, in the same method. Most of those were relaxed by a learned potential and then loosely by DFT, which in a few left the potential's cell as it was.", "In our tests the cohesive energies of Th to Cm missed by up to 1 eV per atom.", "The density takes Am's mass number as 243.", "A label such as O1 counts that element's sites, in the structure's order.", "Our list of phases has no other structure of this formula, so none was compared.", "Nearly all the compounds of Am from which the hull is built are copies of like elements' compounds, so a missing competing phase is likelier than usual.", "A partly filled 5f shell has several states in r²SCAN, and a calculation can end in one that is up to 0.1 eV per atom above the lowest, with another gap and another ranking of the magnetic orders. In our tests against measurement, r²SCAN bound trivalent americium too weakly, by about 0.8 eV for each Am atom, and tetravalent by 0.4. So it can make americium divalent where it really isn't.", "The moments on americium are the spins alone, without the orbital moment. In trivalent americium, the usual kind, the orbital moment cancels the spin, so americium may really have no moment.", "Americium has no stable isotope, so this crystal is radioactive.", "With spin–orbit coupling a gap in r²SCAN is usually too narrow, so it needn't be nearer the real one than the gap without.", "r²SCAN can choose the wrong magnetic order, or give one to a crystal that really has none."], "caution": "Some of these results are doubtful; see the notes after them.", "values": {"formation_energy_eV_per_atom": -2.846, "energy_above_hull_meV_per_atom": 29, "cohesive_energy_eV_per_atom": 6.54, "band_gap_eV": 0.13, "gap_is_direct": false, "least_direct_gap_eV": 0.19, "density_g_per_cm3": 4.59, "volume_Å3_per_atom": 13.34, "magnetic_order": "ferromagnetic", "kind_of_order_is_decided_in_this_method": false, "net_moment_μB_per_formula_unit": 7.0, "formation_energy_with_spin_orbit_eV_per_atom": -2.836, "band_gap_with_spin_orbit_eV": 0.0, "dimensions_of_bonding": 3, "is_polar": false, "nearest_neighbours_Å": {"B–O": 1.32, "Am–O": 2.53, "Ba–O": 2.78}, "neighbours": {"Ba": "9 O (3 at 2.78, 3 at 2.81 and 3 at 3.03 Å)", "Am": "6 O at 2.53 Å [AmO₆ octahedron, angles 80 to 100°]", "B": "3 O (1 at 1.32, 1 at 1.40 and 1 at 1.41 Å)", "O1": "1 B at 1.32 Å, 1 Am at 2.53 Å and 2 Ba at 2.78 and 2.81 Å", "O2": "2 B at 1.40 and 1.41 Å (123° apart) and 1 Ba at 3.03 Å"}, "shortest_distances_of_other_pairs_Å": {"Ba–B": 3.31, "Ba–Am": 3.8}, "lowest_mixture_of_other_formulas": [{"formula": "BaB2O4", "space_group": "P2_1/c", "share_of_atoms": 0.54, "formation_energy_eV_per_atom": -2.903, "structure_is_from": "our own calculations"}, {"formula": "AmBO3", "space_group": "Cmcm", "share_of_atoms": 0.227, "formation_energy_eV_per_atom": -3.038, "structure_is_by_analogy": true}, {"formula": "BaB4O7", "space_group": "Pnma", "share_of_atoms": 0.218, "formation_energy_eV_per_atom": -2.807, "structure_is_from": "the Materials Project"}, {"formula": "AmB6", "space_group": "Pm-3m", "share_of_atoms": 0.016, "formation_energy_eV_per_atom": -0.5, "structure_is_by_analogy": true}], "energy_above_that_mixture_meV_per_atom": 29}, "structure": {"cell": {"a": 7.223, "c": 18.6}, "sites": [["Ba", "6c", 0, 0, 0.2041], ["Am", "3a", 0, 0, 0], ["B", "18f", 0.0401, 0.2141, 0.5802], ["O", "18f", -0.0051, 0.7391, 0.0915], ["O", "18f", 0.0385, 0.2075, 0.4177]], "relaxed_in": "r²SCAN", "before_relaxation": {"source": "a guess, made by putting other elements into another crystal's structure, with its cell estimated from like compounds, by learned potentials and a fit to DFT's volumes", "space_group": "R-3", "cell": {"a": 7.234, "c": 18.223}, "sites": [["Ba", "6c", 0, 0, 0.2068], ["Am", "3a", 0, 0, 0], ["B", "18f", 0.0457, 0.2163, 0.5792], ["O", "18f", 0.0006, 0.7486, 0.0907], ["O", "18f", 0.0437, 0.2089, 0.4193]]}}, "notes_on_the_results": {"notes": ["Through its 9 O, Ba shares a face with 1 Am, edges with 3 Ba and 3 B, and corners with 3 Am and 6 B. Through its 6 O, Am shares faces with 2 Ba, and corners with 6 Ba and 6 B. Through its 3 O, B shares an edge with 1 Ba, and corners with 2 Ba, 1 Am and 2 B (B–O–B 123°).", "The formation energy is relative to bcc Ba, distorted double hcp Am (antiferromagnetic in r²SCAN, unlike the real metal), α-rhombohedral B and O₂ molecules.", "The BaB₂O₄ in the mixture lies 8 meV per atom below a measured form, which is in space group R3c (COD 2015570).", "The relaxed crystal is itself among the listed phases, one built by analogy with a form of Ba₂CaB₆O₁₂.", "The magnetic order is undecided, since the lowest states are too close to rank with confidence. The spins lie 7.2 Å or more apart and hardly couple, so they would be paramagnetic at all but the lowest temperatures.", "The gap depends on the order: in r²SCAN and on the same k-points, another state, with opposed spins and no net moment, has a gap that is 0.08 eV wider.", "The band gap is indirect, from the zone-boundary point k = (0.5, 0, 0.5) to Γ. Both edges of the gap belong to the majority spin. The least direct gap within one spin lies at Γ. r²SCAN puts the filled 5f levels of americium too high and the empty ones too low, so the real gap may be much wider than r²SCAN's, as it was by 1.5 to 2 eV in our tests of three dioxides. Here k is in the reciprocal axes of the conventional cell.", "With spin–orbit coupling any gap is at most 0.01 eV."]}, "run_times": {"relaxation_and_ground_state": ["r²SCAN single point (21 atoms, 50 k-points, spin-polarised): 63 s on 4 vCPUs (Intel Xeon).", "r²SCAN single point, 8 runs (spin-polarised): from 11 s to 71 s (both of those: 42 atoms, 32 k-points, light settings) on 16 vCPUs, summing to 5.1 min.", "r²SCAN relaxation (21 atoms, 5×5×5 k-mesh, spin-polarised, 10 steps): 67 s on 16 vCPUs (AMD EPYC).", "r²SCAN single point with band energies, 3 runs (21 atoms, spin-polarised): from 16 s (50 k-points, bands at 13 k-points) to 75 s (150 k-points, bands at 41 k-points) on 16 vCPUs (Intel Xeon), summing to 2.4 min.", "r²SCAN+SOC single point with band energies (21 atoms, 50 k-points, bands at 13 k-points): 2.2 min on 16 vCPUs (Intel Xeon).", "Together these used 2.9 vCPU-hours."]}}